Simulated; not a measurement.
{"formula": "Cs2CeI2Br4", "space_group": "I4/mmm", "property": "spin–orbit splittings at the band edges", "method": {"name": "r²SCAN with spin–orbit coupling", "program": "dft", "known_error": "In our tests on 11 semiconductors with no atom heavier than tellurium, r²SCAN's split-off energies were typically 5% under the measured ones (in Carrier and Wei, arXiv:cond-mat/0403409), while its gaps are usually too narrow, and its spin splittings have had only one test against measurement (Sakano et al., arXiv:1205.3005)."}, "notes": ["The bands, and so the gap, were made self-consistent with spin–orbit coupling, with no atom moved.", "The crystal has an inversion, which with time reversal keeps every level twofold, so no band's spins are split.", "Coordinates of k are in the reciprocal axes of the conventional cell.", "The remaining notes are on the crystal's structure and ground state.", "r²SCAN leaves the 4f electron of trivalent Ce at the Fermi level, which can make an insulator a metal. A partly filled 4f shell has several states in r²SCAN, and a calculation can end in one that is up to 0.1 eV per atom above the lowest.", "With spin–orbit coupling a gap in r²SCAN+rVV10 is usually too narrow, so it needn't be nearer the real one than the gap without."], "caution": "The crystal's structure or ground state is in some doubt; see the notes after the results.", "structure": {"cell": {"a": 7.985, "c": 11.313}, "sites": [["Cs", "4d", 0, 0.5, 0.25], ["Ce", "2a", 0, 0, 0], ["I", "4e", 0, 0, 0.2661], ["Br", "8h", 0.2455, 0.2455, 0]], "relaxed_in": "r²SCAN+rVV10", "starting_structure": "a calculated one from the Alexandria database"}, "values": {"r²SCAN_gap_without_the_coupling_eV": 1.08, "r²SCAN_gap_with_the_coupling_eV": 0.86, "valence_top_at": "Γ", "conduction_bottom_at": "zone-boundary point k = (0.5, 0.5, 0)", "valence_spin_splitting_meV": 0, "valence_spin_splitting_coefficient_α_eV_Å": 0, "conduction_spin_splitting_meV": 0, "conduction_spin_splitting_coefficient_α_eV_Å": 0}, "ground_state": {"method": "r²SCAN+rVV10", "program": "dft", "energy_above_hull_meV_per_atom": 16, "magnetic_order": "none"}, "notes_on_the_results": {"notes": ["Without the coupling, neither edge is a threefold level that lies clear of the other bands, so no split-off energy is given.", "The remaining notes are on the crystal's structure and ground state.", "At its size, the gap in r²SCAN+rVV10 is typically 20 to 40% too narrow, by our tests, and can be under half the real one.", "Its Ce comes out tetravalent, with no moment, which is doubtful in a compound without N, O, F or Cl: in our tests Ce was trivalent in all 30 such compounds that had a gap and a measured structure, though most of their formulas ask for that. So the real crystal, if it exists, may have moments on Ce, and then a narrower gap or none, whatever the method's usual error."]}, "run_times": {"this_property": ["r²SCAN single point, 2 runs (9 atoms): 7 s (3×3×3 k-mesh) and 12 s (5×5×5 k-mesh) on 4 vCPUs (AMD EPYC).", "r²SCAN single point with band energies, 2 runs (9 atoms, 3×3×3 k-mesh): 8 s (bands at 3 k-points) and 14 s (bands at 29 k-points) on 4 vCPUs (AMD EPYC).", "r²SCAN+SOC single point with band energies (9 atoms, 3×3×3 k-mesh, with a search for the band edges over many further k-points): 8 s on 16 vCPUs (AMD EPYC).", "Together these used 4.9 vCPU-minutes."]}}